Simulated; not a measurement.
{"formula": "CuTiS2", "space_group": "R3m", "property": "relaxed structure and formation energy", "method": {"name": "r²SCAN", "program": "dft", "known_error": "On compounds other than oxides and halides in our tests, it missed measured formation enthalpies by 0.06 eV per atom and volumes by 1.6% on average. Its competing phases and elements may have used any of our builds. Put on one zero, their energies agreed within 0.13 meV per atom in nine of ten, but about one magnetic run in fifty ended in another state."}, "notes": ["A learned potential took the relaxation's first steps, and DFT finished it. No distortion of lower symmetry was looked for, except any that an order of spins or orbitals brings, so the crystal may be unstable against one.", "The hull is built from a list of measured and predicted phases of these elements, in the same method. Most of those were relaxed by a learned potential and then loosely by DFT, which in a few left the potential's cell as it was.", "In our tests the cohesive energies of 22 transition metals missed by 0.4 eV per atom on average, and a compound carries its elements' errors in proportion.", "The states at the Fermi level are averaged over about 0.1 eV.", "A label such as S1 counts that element's sites, in the structure's order.", "The formation energy is relative to fcc Cu, ω-Ti (lower in r²SCAN than its usual form) and orthorhombic S₈.", "Our list of phases has no other structure of this formula, so none was compared.", "Without a U, r²SCAN can turn an insulating sulfide or selenide with moments into a metal, as r²SCAN did GaV₄S₈ in our tests, though most such metals had no gap in HSE06 either.", "r²SCAN can give a metal moments that are too large, or that the real one lacks, and can choose the wrong order."], "values": {"formation_energy_eV_per_atom": -1.104, "energy_above_hull_meV_per_atom": 86, "cohesive_energy_eV_per_atom": 4.73, "band_gap_eV": 0.0, "states_at_fermi_level_per_eV_per_atom": 0.27, "unenhanced_sommerfeld_coefficient_mJ_per_K2_per_mol_of_atoms": 0.63, "density_g_per_cm3": 4.47, "volume_Å3_per_atom": 16.31, "magnetic_order": "ferromagnetic", "kind_of_order_is_decided_in_this_method": true, "net_moment_μB_per_formula_unit": 0.83, "dimensions_of_bonding": 3, "is_polar": true, "nearest_neighbours_Å": {"Cu–S": 2.19, "Ti–S": 2.45}, "neighbours": {"Cu": "4 S (1 at 2.19 and 3 at 2.33 Å) and 1 Ti at 2.81 Å [CuS₄, with angles of 94 and 122°]", "Ti": "6 S (3 at 2.45 and 3 at 2.52 Å), 1 Cu at 2.81 Å and 6 Ti at 3.42 Å [TiS₆ trigonal prism]", "S1": "3 Cu at 2.33 Å and 3 Ti at 2.52 Å", "S2": "1 Cu at 2.19 Å and 3 Ti at 2.45 Å"}, "shortest_distances_of_other_pairs_Å": {"Cu–Cu": 3.42}, "lowest_mixture_of_other_formulas": [{"formula": "CuTi2S4", "space_group": "Fd-3m", "share_of_atoms": 0.875, "formation_energy_eV_per_atom": -1.359, "structure_is_from": "the Materials Project"}, {"formula": "Cu", "share_of_atoms": 0.125}], "energy_above_that_mixture_meV_per_atom": 86}, "structure": {"cell": {"a": 3.416, "c": 19.369}, "sites": [["Cu", "3a", 0, 0, 0], ["Ti", "3a", 0, 0, 0.1452], ["S", "3a", 0, 0, 0.7311], ["S", "3a", 0, 0, 0.887]], "relaxed_in": "r²SCAN", "before_relaxation": {"source": "a calculated one from the Alexandria database", "space_group": "R3m", "cell": {"a": 3.419, "c": 19.446}, "sites": [["Cu", "3a", 0, 0, 0], ["Ti", "3a", 0, 0, 0.1444], ["S", "3a", 0, 0, 0.7326], ["S", "3a", 0, 0, 0.8867]]}}, "notes_on_the_results": {"notes": ["Through its 4 S, Cu shares a face with 1 Ti, and corners with 6 Cu (Cu–S–Cu 94°) and 9 Ti. Through its 6 S, Ti shares a face with 1 Cu, edges with 6 Ti, and corners with 9 Cu.", "Its electrons could fill whole bands, but these overlap the next by at least 0.84 eV."]}, "run_times": {"relaxation_and_ground_state": ["The learned potential PET-MAD, first guess at the structure, which DFT may not use (4 atoms): 15 s on 4 vCPUs (AMD EPYC).", "r²SCAN single point, 8 runs: from 6 s (4 atoms, 196 k-points, spin-polarised) to 34 s (8 atoms, 250 k-points, spin-polarised, light settings) on 4 vCPUs (AMD EPYC), summing to 2.0 min.", "r²SCAN single point, 5 runs (spin-polarised): from 17 s (8 atoms, 1,600 k-points) to 1.9 min (16 atoms, 400 k-points, light settings) on 16 vCPUs, summing to 3.8 min.", "r²SCAN relaxation (4 atoms, 722 k-points, spin-polarised, 6 steps): 20 s on 4 vCPUs (AMD EPYC).", "r²SCAN relaxation, 2 runs (spin-polarised, 6 steps): 25 s (4 atoms, 3,200 k-points) and 33 s (16 atoms, 180 k-points) on 16 vCPUs (AMD EPYC).", "r²SCAN single point with band energies, 3 runs (4 atoms, 3,200 k-points, spin-polarised): from 15 s (bands at 62 k-points) to 16 s (bands at 319 k-points) on 16 vCPUs (AMD EPYC), summing to 46 s.", "Together these used 99 vCPU-minutes."]}}